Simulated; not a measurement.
{"formula": "ZnSe", "space_group": "F-43m", "property": "point defect", "of": {"defect": "Cu on Zn's site"}, "method": {"name": "r²SCAN supercell at one k-point, searched from several starting structures in PBEsol, corrected for its size, and set against HSE06's band edges, with the energies of the states that are stable or nearly so from a larger supercell of 128 atoms", "program": "VASP 6.6.1, with our DFT code for the band edges and the permittivity, and pydefect 0.10.1 for the correction", "known_error": "Twenty-four acceptors' levels were 0.26 eV from measured ones on average, and mostly too deep, and localised holes were up to 0.8 eV too deep; formation energies were 0.5 eV off for Schottky and Frenkel pairs, nearly all in halides, and a like calculation of neutral oxygen vacancies was 0.8 eV off; those tests had no larger supercell, with which 21 acceptors' error fell from 0.22 to 0.16 eV."}, "notes": ["Where Cu has a partly filled d or f shell, its levels are less sure, since r²SCAN misplaces such a shell.", "The remaining notes are on the crystal's structure and ground state.", "The gap in r²SCAN is typically 20 to 30% too narrow, by our tests."], "caution": "Some of these results are doubtful; see the notes after them.", "structure": {"cell": {"a": 5.666}, "sites": [["Zn", "4a", 0, 0, 0], ["Se", "4c", 0.25, 0.25, 0.25]], "relaxed_in": "r²SCAN", "starting_structure": "a measured one from the Crystallography Open Database"}, "values": {"host_band_gap_eV": 2.42, "stable_charges": [0, -1], "further_charges_may_be_stable": true, "transition_levels": [{"charges": "0/-1", "above_valence_band_eV": 1.12, "below_conduction_band_eV": 1.29, "kind": "hole localised at the defect"}], "formation_energy_with_fermi_level_at_valence_band_top_eV": {"0": 0.25, "-1": 1.37}, "formation_energy_with_fermi_level_in_mid_gap_eV": 0.16, "growth_for_these_energies": {"favours_the_defect": "most", "chemical_potentials_from_elements_at_0_K_eV": {"Cu": -0.14, "Zn": -1.44}, "in_equilibrium_with": ["solid CuSe from our own calculations"]}, "unpaired_electrons": {"0": 1, "-1": 0}, "capture_of_a_carrier": {"charge_before": 0, "captures": "electron", "zero_phonon_line_eV": 1.29, "relaxation_energy_eV": 0.22, "mean_phonon_energy_meV": 21, "huang_rhys_factor": 10.1, "classical_barrier_to_nonradiative_capture_eV": 1.34, "emission_peak_if_radiative_eV": 1.08, "emission_width_at_300_K_eV": 0.26}}, "measured": ["Measured on ZnSe (F-43m): defect level above the valence band 0.72 eV (single crystal, for Cu, acceptor, Cu on Zn site, neutral to singly negative).", "Measured on ZnSe (F-43m): defect level above the valence band 0.6 eV (for Cu, acceptor, Zn site).", "Measured on ZnSe (F-43m): defect level above the valence band 0.7 eV (for Cu, acceptor, approximate).", "Measured on ZnSe (F-43m): defect level below the conduction band 1.98 eV (single crystal, for Cu, acceptor, Cu on Zn site, singly negative to neutral)."], "ground_state": {"method": "r²SCAN", "program": "our DFT code", "energy_above_hull_meV_per_atom": 0, "magnetic_order": "none"}, "notes_on_the_results": {"notes": ["Charges from +1 to −3 were calculated, in a supercell of 54 atoms whose images lie 12.0 Å apart. There, at one mean-value k-point, away from Γ, VASP relaxed 14 defect structures with PBEsol, and then, with r²SCAN, the best at each charge that the defect held. A relaxation stops, often at its first step in the second functional, once it is predicted to gain under 4 meV more in the first or 8 meV in the second, and that gain is counted. One that runs out of steps may have up to 50 meV left. The size correction (after Kumagai and Oba) uses a static permittivity of 9.5.", "Aligned by the mean electrostatic potential, HSE06's valence-band top lies 0.33 eV below r²SCAN's, and its conduction-band bottom 0.22 eV above r²SCAN's, whose gap is 1.86 eV with the supercell's settings. Unless it is said below, a deep level stays put while those edges move, so its depth changes by that edge's shift.", "With r²SCAN, VASP also relaxed the states that are stable or nearly so in a larger supercell, of 128 atoms whose images lie 16.0 Å apart, and corrected them likewise. That changed their energies by +0.07 eV at 0, +0.05 eV at 0 with the hole trapped and −0.01 eV at −1. The results include those changes, while the structures, the relaxation that follows a capture and any other state's energy are the first cell's. Counting from the valence-band top, the first cell alone gave (0/−1) at 1.18 eV.", "At the level (0/−1) the hole is localised on a single Cu (one with 4 Se neighbours). Its energy is taken from the orbital that it empties, in the distorted cell with that orbital filled, since r²SCAN would spread it out, and moves with the valence-band top from r²SCAN to HSE06. It isn't known whether the defect can turn positive, since no starting structure put a second hole into the first one's distortion.", "At a charge of −1, it has 4 Se at 2.40 Å, where Zn had 4 Se at 2.45 Å. At a charge of 0 the defect has the localised hole. 65% of its orbital is on one Cu, with 18% in all on two Se nearby. The Cu's 4 bonds to Se, of 2.40 Å, lengthen by between 0.01 and 0.07 Å.", "At a charge of 0 the defect can capture an electron from the conduction-band bottom, which frees 1.29 eV. The atoms then move, by 2.0 amu^½ Å in mass-weighted distance, and give 0.22 eV to phonons, so the emission peaks at 1.08 eV. Of that relaxation, 0.09 eV is the correction for the cell's size, mostly for the ions' polarisation beyond it. The motion and its forces are only those within the cell. By the forces that set off that motion, the phonons' mean energy is 21 meV, and so the Huang–Rhys factor is 10. That makes the band 0.16 eV wide at half its height in the cold, and 0.26 eV at 300 K. The two states' parabolas cross 1.3 eV up, which is the classical barrier to capture without light. Any error in HSE06's gap passes into these energies. Stiff modes rule the phonons' mean energy, so the Huang–Rhys factor is a lower bound. In our tests in GaN, this method's emission peaks were 0.15 to 0.9 eV too low.", "With the Fermi level less than 1.04 eV below the conduction-band bottom its energy is below zero, so it would form until it had pushed the Fermi level back.", "Only the nearest neighbours are listed, so longer bonds may be left out. HSE06 often makes so wide a gap too narrow, by a few tenths of an eV or, in the widest, by over 2 eV, so levels may lie further from one edge or both than is given, and one just inside the true gap may be missed. The edges' error also passes into the formation energies of charged states, and of those with a shallow or localised carrier."]}, "run_times": {"this_property": ["Our DFT code, r²SCAN single point (2 atoms, 6×6×6 k-mesh): 4 s on 4 vCPUs (Intel Xeon).", "Our DFT code, HSE06 single point (2 atoms, 6×6×6 k-mesh): 4 s on 16 vCPUs (Intel Xeon).", "Our DFT code, r²SCAN single point with band energies (2 atoms, 7×7×7 k-mesh, bands at 4 k-points): 4 s on 4 vCPUs (Intel Xeon).", "Our DFT code, r²SCAN DFPT Γ-point phonons, permittivity and Born charges with their ground state (2 atoms, 7×7×7 k-mesh, 10×10×10 k-mesh for the density and further k-points of its own for the field's response): 21 s on 4 vCPUs (Intel Xeon).", "pydefect, finite-size charge corrections, 22 runs: 2 to 3 s each on 4 vCPUs, summing to 47 s.", "Its runs, timed or not, include those on the perfect crystal, and any on an element, but not those behind its hull of competing phases."]}}